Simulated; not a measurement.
{"formula": "CuGa5", "space_group": "I4/mcm", "property": "Bader charges", "method": {"name": "r²SCAN, with Bader's analysis of the density", "program": "our DFT code", "known_error": "In our tests on over 100 crystals, our DFT code's and VASP's mean charges of an element differed by 0.01 e in the median, and by about 0.3 e at most, in perchlorates, where our DFT code's match a calculation with all the electrons."}, "notes": ["A Bader charge is not an oxidation state: in a salt it's usually smaller, and in an alloy it also counts how the atoms share the space.", "Our own script averages the atoms' charges, and gives any maximum of the density on a bond between two like atoms of a non-metal or metalloid to those atoms.", "Electrons between the atoms, as in an electride, count as an atom's unless the density has a maximum there."], "structure": {"cell": {"a": 6.332, "c": 9.942}, "sites": [["Cu", "4a", 0, 0, 0.25], ["Ga", "4c", 0, 0, 0], ["Ga", "16l", 0.1492, 0.6492, 0.1396]], "relaxed_in": "r²SCAN", "starting_structure": "a calculated one from the Alexandria database"}, "values": {"mean_charges_e": {"Cu": -0.31, "Ga": 0.06}, "mean_basin_volumes_Å3": {"Cu": 13.7, "Ga": 17.2}}, "ground_state": {"method": "r²SCAN", "program": "our DFT code", "energy_above_hull_meV_per_atom": 75, "magnetic_order": "none"}, "run_times": {"this_property": ["Our DFT code, r²SCAN single point with Bader charges (12 atoms, 432 k-points): 29 s on 4 vCPUs (AMD EPYC)."]}}